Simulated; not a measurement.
{"what": "Modifying a surface, as before an etch: added HCl, on bare α-MoO₃(010)", "coverage": "14 HCl molecules in the cell, which is 10.8 per nm², or 14/9 for each (1×1) cell of the unreconstructed face", "series": "The coverage changes, through 1, 2, 4, 7, 9 and 14 in the cell.", "method": "Plane-wave PAW DFT in our DFT code, with a smooth cutoff centred on 570 eV, a Γ-centred 2×2 mesh, a dipole correction, and Gaussian smearing of 0.02 eV, extrapolated to zero. Slabs and gases were relaxed in r²SCAN+rVV10. RPBE, rev-vdW-DF2 and HSE06 are single points on the r²SCAN+rVV10 structures and lattice, and of those only rev-vdW-DF2 has dispersion. The cell keeps the untreated lattice, so a modified layer can be strained. Energies have no zero-point, thermal or spin–orbit terms, and none is a barrier. Each slab's energy had a search for lower electronic states, spin-polarised ones included (a lighter one in HSE06). Each gas is the lowest of a few shapes, in each functional's own lowest spin, which needn't be the measured ground state.", "starting_surface": "Mo₁₈O₅₄, over 129.2 Å². The slab was cut from the bulk crystal, with one double layer of octahedra, of which the lower Mo and two in three of their O are held. The face's indices are those of the setting Pbnm. The slab is one sheet, which is too thin for a step that removes Mo.", "search": "Basin hopping with short anneals, on the learned potentials PET-MAD-XS and PET-MAD-S (1.6), which have no spin, tried 7,161 structures, with the added atoms on the surface, in its bonds and beneath it. From the lowest, 400 more were tried on another learned potential. In at least one round the lowest there didn't count, as part of its layer had come off or stood too high. The lowest structures at a neighbouring coverage (after a further search) and with other added elements were also tried here, first on a learned potential. The structure shown was missed by this coverage's own search, and found by a further search from a neighbouring coverage's lowest. The surface's own atoms could move, but none was added or lost. A structure didn't count if a molecule had come off (but for a hydride that hydrogen bonds hold), if two like added atoms had bonded, if one lay among the held atoms, or if it stood over 6 Å above the starting top. DFT calculated 24 of them and relaxed 16, with PET-MAD-S choosing the optimiser's steps. The lowest in this cell needn't be the real surface's form, nor one that it can reach.", "known_errors": "This surface's values haven't been checked against measurements. On elemental metals, r²SCAN+rVV10 overbound 14 measured adatoms by a mean 12% of their bonds (0.41 eV), and RPBE erred by 5%. Against nine measured enthalpies of reactions among main-group gases, the bare electronic energies were off by a mean 2% (0.16 eV) in r²SCAN+rVV10, 8% in RPBE, 5% in rev-vdW-DF2 and 2% in HSE06. Against four of tungsten's fluorides, which also lack spin–orbit coupling, r²SCAN+rVV10 overbound by a mean 7% (0.9 eV). Removal energies haven't been checked against measurements, and aren't etch rates. They can jump by several eV between coverages, with how well the hole heals. Of about 1,600 whose remaining atoms another calculation also reached, a fifth were over 10% lower with the rest in its lowest known form. RPBE's removal energies can be far below the others'. In one test each on Si, TiN and HfO₂, relaxing the slabs in RPBE at its own volume raised them by 1, 5 and 19% (up to 0.65 eV), which closed under a fifth of that difference. A second search, twice as hard and from another seed, ended over 0.05 eV a cell above or below the first in 3 of 78 plain overlayers, and in 33 of 76 rebuilt layers. Those 33 differed by a median 3% of the mean reaction energy (0.04 eV), and four by over 10%. On the same structures and one k-point, VASP differed from our DFT code by a mean 0.7% in both 173 reaction energies (0.01 eV) and 100 removal energies (0.03 eV). Lower structures can still have been missed. A rebuilt layer's shift of levels depends on the structure that its search ended in, which all the methods share. In 76 such layers a second search moved it by a mean 22% (0.24 eV) in r²SCAN+rVV10, and by up to 2 eV, with a change of sign. It moved 78 plain overlayers' shifts by a mean 4%, and seven of those by 0.05 to 0.5 eV.", "lowest_structure_in_r²SCAN+rVV10": "Back bonds broken in the cell: 9. Added atoms that lie beneath a neighbour, other than H on N, O or a halogen: 3. Atoms other than H, N, O, S and halogens that lie over 1.2 Å from the starting places that they best match: 3 Mo (up to 6.1 Å; 3 lifted by over 1.5 Å, and at most 5.9). Still whole: 1 of the 14 HCl. Formed, and still on the surface: 4 H₂O (2 bonded to an atom of the surface) and 1 H₃O⁺.", "reaction_energies_eV (negative is downhill)": [{"reaction": "HCl(g) → HCl(surface, split or whole)", "mean_from_the_starting_surface": {"r²SCAN+rVV10": -0.41, "RPBE": -0.06, "rev-vdW-DF2": -0.36, "HSE06": -0.22}, "methods_on_its_sign": "they agree", "mean_from_9_to_14_in_the_cell": {"r²SCAN+rVV10": -0.38, "RPBE": 0.0, "rev-vdW-DF2": -0.33, "HSE06": -0.17}}], "taking_off_an_atom": {"about": "The energy to take one atom of the surface into the gas, alone or with ligands from within 5 Å. PET-MAD-S ranked up to 12 unlike atoms that have enough within that reach, mostly with only their own and the nearest others, and DFT relaxed what the easiest of those left behind. That had no further search, so each value is an upper bound on its reaction's energy in this cell. A lone atom was taken from a modified site. Bonds and moves are net changes, since a like atom can drop into the hole. Only these products were tried.", "from_this_surface": [{"leaves_as": "H₂O(g)", "its_unpaired_electrons_in_r²SCAN+rVV10": 0, "energy_eV": {"r²SCAN+rVV10": 0.68, "RPBE": 0.15, "rev-vdW-DF2": 0.61, "HSE06": 0.4}, "methods_on_the_sign": "they agree", "its_ligands": "It had 2 of its 2 ligands already.", "atoms_tried": 3, "largest_move_of_the_rest_Å": 0.47}]}, "the_modified_layer": {"about": "All in r²SCAN+rVV10, as means over each group. For the surface's own atoms, two numbers are the values before and after the modification. Bonds are judged by distance. A back bond joins two of the starting surface's atoms, other than H and terminal groups, and counts as broken once it's 25% longer or another atom has gone into it. ICOHP (more negative for a stronger covalent bond, and not a bond energy) and the bond order ICOBI come from our DFT code's own, still provisional projection, and compare only between bonds of the same elements. Bader's charges are left out where their basins are in doubt. Löwdin's depend on the projection, and show only trends.", "added_atoms": [{"atoms": "9 Cl, bonded to 1 Mo", "height_over_those_Å": 1.44, "Bader_charge_e": -0.44, "Löwdin_charge_e": -0.21, "Cl–Mo": {"length_Å": 2.28, "range_Å": [2.25, 2.41], "ICOHP_eV": -4.76, "ICOBI": 0.9}}, {"atoms": "2 Cl, bonded to 1 Mo, with at least one of those over 0.6 Å above it", "height_over_those_Å": -1.41, "Bader_charge_e": -0.5, "Löwdin_charge_e": -0.3, "Cl–Mo": {"length_Å": 2.387, "range_Å": [2.29, 2.49], "ICOHP_eV": -3.61, "ICOBI": 0.7}}, {"atoms": "1 Cl, held by hydrogen bonds alone", "Bader_charge_e": -0.69, "Löwdin_charge_e": -0.52}, {"atoms": "1 Cl, bonded to 1 H", "height_over_those_Å": 1.24, "Bader_charge_e": -0.37, "Löwdin_charge_e": -0.19, "Cl–H": {"length_Å": 1.302, "ICOHP_eV": -7.73, "ICOBI": 0.83}}, {"atoms": "1 Cl, bonded to 2 Mo, with at least one of those over 0.6 Å above it", "height_over_those_Å": -0.25, "Bader_charge_e": -0.6, "Löwdin_charge_e": -0.42, "Cl–Mo": {"length_Å": 2.649, "range_Å": [2.53, 2.77], "ICOHP_eV": -2.09, "ICOBI": 0.33}}, {"atoms": "13 H, bonded to 1 O", "height_over_those_Å": 0.02, "Bader_charge_e": 0.64, "Löwdin_charge_e": 0.4, "H–O": {"length_Å": 0.996, "range_Å": [0.97, 1.04], "ICOHP_eV": -8.75, "ICOBI": 0.69}}, {"atoms": "1 H, bonded to 1 Cl", "height_over_those_Å": -1.24, "Bader_charge_e": 0.38, "Löwdin_charge_e": 0.27, "H–Cl": {"length_Å": 1.302, "ICOHP_eV": -7.73, "ICOBI": 0.83}}], "lowest_and_highest_added_atom_over_the_starting_top_Å": [-1.9, 5.37], "mean_distance_to_the_nearest_like_added_atom_Å": {"H": 1.71, "Cl": 3.4}, "the_surface's_atoms": [{"atoms": "3 Mo, bonded to 1 Cl of the added atoms", "rise_Å": -0.13, "Bader_charge_e": [2.8, 2.73], "change_of_Löwdin_charge_e": -0.1, "back_bonds_an_atom": {"before": 4.0, "kept": 4.0, "new": {"O": 1.0}}, "kept_back_bonds": {"to": "O", "length_Å": [1.952, 1.9], "ICOHP_eV": [-5.58, -6.75], "ICOBI": [0.773, 0.993]}}, {"atoms": "2 lifted Mo, bonded to 3 Cl of the added atoms", "rise_Å": 5.49, "Bader_charge_e": [2.8, 2.57], "change_of_Löwdin_charge_e": -0.24, "back_bonds_an_atom": {"before": 4.0, "kept": 1.5, "broken": 2.5}, "kept_back_bonds": {"to": "O", "length_Å": [2.036, 1.967], "ICOHP_eV": [-4.88, -5.16], "ICOBI": [0.672, 0.752]}}, {"atoms": "1 lifted Mo, bonded to 4 Cl of the added atoms", "rise_Å": 3.19, "Bader_charge_e": [2.8, 2.52], "change_of_Löwdin_charge_e": -0.32, "back_bonds_an_atom": {"before": 4.0, "kept": 0.0, "broken": 4.0}}, {"atoms": "2 O, bonded to 1 H of the added atoms", "rise_Å": 0.02, "Bader_charge_e": [-1.13, -1.2], "change_of_Löwdin_charge_e": 0.03, "back_bonds_an_atom": {"before": 2.0, "kept": 1.0, "broken": 1.0}, "kept_back_bonds": {"to": "Mo", "length_Å": [1.939, 1.942], "ICOHP_eV": [-5.21, -5.21], "ICOBI": [0.685, 0.715]}}, {"atoms": "1 O, bonded to 2 H of the added atoms", "rise_Å": -0.4, "Bader_charge_e": [-0.7, -1.2], "change_of_Löwdin_charge_e": -0.3}, {"atoms": "3 lifted O, bonded to 2 H of the added atoms", "rise_Å": 3.12, "Bader_charge_e": [-0.79, -1.22], "change_of_Löwdin_charge_e": -0.24, "back_bonds_an_atom": {"before": 0.7, "kept": 0.3, "broken": 0.3}, "kept_back_bonds": {"to": "Mo", "length_Å": [2.18, 2.093], "ICOHP_eV": [-2.73, -3.3], "ICOBI": [0.293, 0.458]}}, {"atoms": "1 O, bonded to 3 H of the added atoms", "rise_Å": 0.06, "Bader_charge_e": [-0.96, -1.22], "change_of_Löwdin_charge_e": 0.08, "back_bonds_an_atom": {"before": 2.0, "kept": 0.0, "broken": 2.0}}], "broken_back_bonds_in_the_cell": 9, "held_by_hydrogen_bonds_alone": {"H₂O": 2, "H₃O⁺": 1, "Cl⁻": 1, "HCl": 1}}, "levels_eV": {"about": "The edges are the highest filled and lowest empty levels on the mesh, from the vacuum over the top face. The whole slab's are often states of its untreated back, so the upper half's take only levels with a third or more of their weight above about the starting slab's middle, and can jump by 1 eV or more as a level crosses that share. They are a thin slab's, which may be surface states, and aren't the bulk's ionisation energy or electron affinity.", "edges": {"r²SCAN+rVV10": {"before": {"whole_slab": [-8.9, -6.58], "upper_half": [-8.9, -6.58]}, "after": {"whole_slab": [-7.9, -6.49], "upper_half": [-7.9, -6.49]}}, "HSE06": {"before": {"whole_slab": [-9.62, -6.35], "upper_half": [-9.62, -6.35]}, "after": {"whole_slab": [-8.45, -6.29], "upper_half": [-8.45, -6.29]}}}, "rise_of_the_vacuum_level_over_the_held_atoms'_potential": {"r²SCAN+rVV10": -0.58, "RPBE": -0.52, "rev-vdW-DF2": -0.6, "HSE06": -0.58}}, "other_structures": {"others_that_r²SCAN+rVV10_relaxed_to_within_0.01_to_0.2_eV_a_cell": 3, "some_with_other_sites_or_bonds (which needn't be the next lowest)": [{"r²SCAN+rVV10_energy_above_this_one_eV_a_cell": 0.83, "added_atoms": "10 H bonded to 1 O; 9 Cl bonded to 1 Mo; 4 H bonded to 1 Cl; 3 Cl bonded to 1 H; 1 Cl bonded to 1 H and 1 Mo; 1 Cl bonded to 1 Mo, with at least one of those over 0.6 Å above it. Broken bonds of the surface's own: 9."}, {"r²SCAN+rVV10_energy_above_this_one_eV_a_cell": 2.89, "added_atoms": "8 Cl bonded to 1 H; 8 H bonded to 1 Cl; 6 H bonded to 1 O; 4 Cl bonded to 1 Mo; 2 Cl bonded to 1 Mo, with at least one of those over 0.6 Å above it. Broken bonds of the surface's own: 7. New ones: 2."}]}, "structure": {"about": "Relaxed in r²SCAN+rVV10, in Cartesian Å, and without its 9 deepest atoms.", "cell": [[11.036, 0.0, 0.0], [0.0, 11.71, 0.0], [0.0, 0.0, 26.0]], "added": ["Cl 1.94 3.52 13.60", "Cl 1.32 9.72 13.07", "Cl 3.97 0.03 12.87", "Cl 10.24 4.86 12.09", "H 10.76 8.40 11.90", "Cl 2.23 6.68 11.67", "Cl 4.68 3.04 11.15", "H 2.44 3.26 10.87", "Cl 9.91 1.83 10.79", "Cl 5.39 6.56 10.70", "H 0.10 9.81 10.63", "H 10.77 7.81 10.48", "Cl 3.55 9.45 10.45", "H 4.84 3.40 9.91", "H 1.32 2.99 9.80", "H 0.76 10.76 9.44", "Cl 8.15 7.83 8.67", "Cl 8.24 3.89 8.67", "Cl 8.17 11.66 8.65", "Cl 1.33 7.82 8.60", "H 0.98 0.52 7.93", "Cl 0.99 2.52 7.83", "H 0.25 11.05 7.26", "H 1.10 6.34 7.17", "H 2.16 11.36 6.69", "H 2.27 3.24 6.63", "H 0.22 5.14 6.41", "H 1.85 5.05 6.32"], "others": ["O 10.19 2.37 13.77", "Mo 0.09 2.80 12.47", "O 1.09 1.02 12.40", "Mo 2.09 11.49 11.63", "O 10.38 8.51 11.01", "O 1.48 3.26 10.74", "O 0.61 10.67 10.41", "O 2.55 0.54 10.21", "Mo 3.39 7.03 9.75", "O 3.01 5.57 9.02", "O 4.36 7.78 8.22", "O 4.86 3.90 8.21", "O 4.66 0.17 8.21", "O 1.02 11.24 7.83", "Mo 4.71 4.14 6.55", "Mo 4.63 0.31 6.54", "O 8.19 5.91 6.46", "Mo 8.35 4.20 6.45", "Mo 4.52 8.09 6.44", "Mo 8.27 8.11 6.44", "Mo 8.33 0.30 6.43", "O 4.71 9.81 6.43", "O 8.30 2.02 6.42", "O 8.17 9.83 6.40", "O 1.04 5.70 6.40", "O 4.64 5.87 6.37", "O 4.59 2.05 6.28", "O 2.79 3.93 6.09", "O 10.04 4.02 6.03", "O 9.99 11.68 6.03", "O 9.93 7.82 6.03", "O 2.85 11.63 6.00", "O 6.45 0.03 5.97", "O 6.43 7.75 5.97", "O 6.48 3.85 5.96", "O 2.88 7.86 5.93", "O 8.26 3.91 4.30", "O 8.25 0.02 4.29", "O 8.24 7.82 4.27", "O 4.63 7.82 4.22", "O 4.62 3.91 4.21", "O 4.62 11.71 4.18", "O 0.90 3.87 4.06", "O 0.90 11.67 4.05", "O 0.90 7.76 4.03", "O 2.75 1.87 3.88", "O 2.75 5.77 3.88", "O 2.75 9.67 3.88", "O 6.43 1.87 3.88", "O 6.43 5.77 3.88", "O 6.43 9.67 3.88", "O 10.11 1.87 3.88", "O 10.11 5.77 3.88", "O 10.11 9.67 3.88", "Mo 2.75 3.60 3.66", "Mo 2.75 7.51 3.66", "Mo 2.75 11.41 3.66", "Mo 6.43 3.60 3.66", "Mo 6.43 7.51 3.66", "Mo 6.43 11.41 3.66", "Mo 10.11 3.60 3.66", "Mo 10.11 7.51 3.66", "Mo 10.11 11.41 3.66"]}, "run_times": ["r²SCAN+rVV10 relaxation of the starting surface in our DFT code, with other functionals' single points (72 atoms): 564 s on 16 vCPUs (AMD EPYC).", "r²SCAN+rVV10 relaxations of a gas in our DFT code, with other functionals' single points, 2 runs (2 to 3 atoms): 291 to 800 s each on 8 vCPUs (AMD EPYC).", "relaxations with the treatment undone, on the learned potential PET-MAD-S (1.6): 23 s on 16 vCPUs (Intel Xeon 6975P-C).", "HSE06 single points in our DFT code, from r²SCAN+rVV10's states (72 atoms): 723 s on 32 vCPUs (AMD EPYC 9755).", "basin hopping on the learned potentials PET-MAD-XS and PET-MAD-S (1.6), 3 runs (100 atoms): 3,122 to 5,294 s each on 16 vCPUs (AMD EPYC).", "random changes to structures, with no calculation, 2 runs: 5 s each on 4 vCPUs (Intel Xeon).", "relaxations with a learned potential, and not DFT, 6 runs (100 atoms): 3 to 52 s each on one shared H100.", "r²SCAN+rVV10 relaxations of a coverage's candidates in our DFT code, with other functionals' single points, 2 runs (100 atoms): 2,198 to 5,949 s each on 16 vCPUs (Intel Xeon).", "r²SCAN+rVV10 relaxations of the surfaces that products leave behind, in our DFT code, with other functionals' single points (97 atoms): 1,064 s on 16 vCPUs (Intel Xeon 6975P-C).", "HSE06 single points in our DFT code, from r²SCAN+rVV10's states (100 atoms): 72 s on one H100."]}